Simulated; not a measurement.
{"material": "amorphous Ta₄₆Si₃₆Hf₁₈ oxide", "family": "amorphous high-κ oxides", "design": {"base": "Ta", "second": "Si", "second_percent": 36, "third": "Hf", "third_percent": 18, "fourth": null, "fourth_percent": 0, "nitrogen": 0}, "nominal_atomic_percent": {"Hf": 5.57, "O": 69.04, "Si": 11.15, "Ta": 14.24}, "method": "One cell of this glass, which learned potentials quenched from the melt and DFT then relaxed. One cell's values scatter about the glass's. Springs kept the hot anions from pairing. So fast a quench leaves more disorder than a real glass has, and the composition may really crystallise or unmix. VASP then calculated the cells in r²SCAN+rVV10 at one k-point, without spin. A cell counts as relaxed if no force is over 0.15 eV/Å. A learned potential proposes how the ions follow a strain or a field, and directions in which it slides are pinned. That can leave one cell's modulus a fifth too high. The moduli are Voigt's averages, an upper bound. Neighbours are counted within 1.32 times the cation's usual distance to its three nearest anions, and their means are over the cations. The mean bond length averages each kind of bond's median. The formation energy is from the elements' crystals and molecules, whose runs had their own cutoff and k-meshes, with no correction. The electrons' responses are plain r²SCAN's. The spectrum is of independent electrons on a finer mesh, with the empty bands raised by HSE06's shift. Tauc's line is fitted where α is 30,000 to 200,000 per cm, and no gap is given where it ends well below the cells' lowest transitions. The index is at 633 nm, from ε∞ in a finite field, with that spectrum's dispersion.", "check_against_measurements": {"summary": "Against measurements on dense films and bulk glasses of oxides and oxynitrides, this method's mean error, and its root-mean-square error in a change, were: density 1% low and 5% (45 cases); Young's modulus 18% low and 21% (29 cases); index 1% high and 3% (34 cases); dielectric constant κ 3% low and 37% (76 cases); Tauc gap 13% low and 23% (31 cases, and 1 with no value). Over amorphous materials of all sorts, they were 1% high and 2% for 50 bond lengths, and 1% high and 13% for 53 coordination numbers. No formation energy or thermal conductivity was compared.", "properties": {"density": {"bar": "met", "least_change_taken_as_resolved": "12%"}, "Young's modulus": {"bar": "missed, with an error in a change of 21% (23% among films), against a bar of 11% and 64% for predicting no change", "least_change_taken_as_resolved": "26%"}, "refractive index": {"bar": "missed, with an error in a change of 4.1% among films, against a bar of 3.5% and 19% for predicting no change", "least_change_taken_as_resolved": "7%"}, "dielectric constant κ": {"bar": "missed, with an error in a change of 37% (45% among films), against a bar of 15% and 90% for predicting no change", "least_change_taken_as_resolved": "57%"}, "Tauc gap": {"bar": "missed, with an error in a change of 23%, against a bar of 9% and 39% for predicting no change", "least_change_taken_as_resolved": "26%"}, "mean bond length": {"bar": "missed, with an error in a change of 2.7% among films, against a bar of 2% and 22% for predicting no change", "least_change_taken_as_resolved": "4%"}, "mean coordination number": {"bar": "missed, with an error in a change of 13% (15% among films), against a bar of 10% and 69% for predicting no change", "least_change_taken_as_resolved": "17%"}}}, "atoms_in_the_cell": {"Hf": 6, "O": 69, "Si": 11, "Ta": 14}, "density_g_per_cm3": 5.702, "youngs_modulus_gpa": 72.98, "mean_coordination": 5.0, "mean_bond_length_angstrom": 1.875, "formation_energy_ev_per_atom": -3.08, "static_dielectric_constant": 10.47, "refractive_index": 1.837, "tauc_gap_ev": 4.89, "bulk_modulus_gpa": 44.202, "shear_modulus_gpa": 29.792, "electronic_dielectric_constant": 3.271, "hse06_gap_between_levels_at_gamma_ev": 4.408, "failures": [], "structure_from_the_learned_potential": {"cubic_cell_side_angstrom": 11.415, "positions_angstrom": {"Hf": [[8.128, 10.946, 1.863], [8.947, 4.467, 7.335], [4.147, 1.075, 6.05], [4.445, 8.515, 5.616], [7.508, 7.179, 5.018], [3.394, 4.059, 2.593]], "O": [[3.994, 0.593, 2.671], [4.133, 2.558, 7.297], [1.904, 9.965, 1.926], [3.434, 5.174, 0.971], [5.383, 3.615, 2.348], [6.384, 7.057, 8.728], [3.666, 7.858, 0.436], [7.366, 10.426, 3.856], [10.895, 11.226, 4.88], [9.488, 3.355, 5.6], [8.258, 4.419, 1.554], [3.169, 8.136, 3.992], [8.237, 6.589, 3.008], [1.859, 5.797, 8.271], [5.653, 7.275, 4.487], [11.013, 2.23, 3.483], [2.429, 0.206, 6.42], [0.418, 9.511, 7.924], [8.063, 5.779, 6.208], [8.94, 8.554, 5.074], [1.766, 7.279, 2.127], [7.722, 3.136, 3.731], [10.912, 4.854, 7.469], [4.592, 10.412, 4.982], [9.427, 10.424, 6.839], [8.146, 6.964, 11.202], [3.35, 2.337, 4.413], [5.829, 9.549, 9.018], [0.508, 8.785, 3.911], [10.967, 3.915, 1.605], [6.748, 2.372, 0.126], [10.306, 6.439, 0.876], [8.123, 1.541, 9.531], [5.724, 3.738, 5.545], [2.363, 5.289, 3.696], [8.669, 0.962, 5.224], [2.227, 2.505, 2.118], [5.199, 0.063, 7.411], [7.613, 2.943, 7.206], [1.104, 0.645, 8.589], [1.207, 3.31, 8.733], [4.058, 6.907, 7.459], [5.61, 0.58, 9.982], [9.984, 11.099, 9.593], [10.401, 8.014, 9.572], [6.413, 8.505, 6.556], [6.61, 0.86, 2.299], [7.73, 11.266, 11.395], [5.676, 6.47, 1.049], [9.776, 10.308, 2.95], [4.387, 6.065, 10.068], [11.013, 5.996, 3.652], [1.658, 0.358, 3.799], [0.51, 2.129, 6.396], [3.376, 4.797, 6.256], [8.287, 8.782, 8.455], [3.032, 9.131, 6.891], [10.415, 1.925, 10.978], [7.468, 9.014, 1.533], [1.798, 6.852, 5.835], [5.949, 1.144, 4.932], [8.954, 1.55, 1.829], [3.428, 10.657, 9.195], [0.052, 0.297, 1.595], [5.384, 4.745, 8.008], [4.903, 9.547, 2.419], [10.32, 2.068, 8.357], [11.413, 5.349, 10.037], [8.838, 5.396, 9.155]], "Si": [[6.74, 8.533, 8.169], [2.719, 1.424, 3.24], [0.541, 2.017, 8.036], [5.052, 6.192, 8.611], [4.235, 6.349, 0.229], [0.615, 4.82, 8.62], [7.003, 1.068, 10.61], [2.683, 6.087, 6.929], [4.676, 3.96, 6.768], [9.704, 1.307, 9.653], [5.013, 10.95, 8.899]], "Ta": [[9.919, 5.316, 2.233], [0.403, 10.496, 3.166], [1.329, 6.875, 3.929], [7.036, 2.934, 1.933], [3.14, 8.633, 2.102], [10.016, 9.643, 8.442], [9.08, 10.392, 4.912], [5.454, 11.067, 3.404], [10.704, 1.977, 1.459], [9.855, 6.426, 10.296], [2.101, 10.475, 7.828], [7.239, 2.5, 5.423], [7.349, 7.212, 1.396], [10.517, 1.854, 5.181]]}}, "structure_relaxed_by_dft": {"cubic_cell_side_angstrom": 11.347, "positions_angstrom": {"Hf": [[8.089, 10.818, 1.806], [8.88, 4.314, 7.342], [4.112, 0.949, 5.994], [4.267, 8.394, 5.61], [7.348, 7.079, 5.12], [3.396, 3.992, 2.624]], "O": [[3.993, 0.599, 2.564], [4.227, 2.458, 7.212], [1.872, 9.897, 1.787], [3.47, 5.124, 1.008], [5.365, 3.558, 2.351], [6.54, 7.007, 8.592], [3.644, 7.755, 0.271], [7.314, 10.3, 3.801], [10.86, 11.153, 4.814], [9.402, 3.308, 5.546], [7.991, 4.631, 1.462], [3.197, 8.186, 3.792], [8.155, 6.44, 3.223], [1.764, 5.949, 8.186], [5.461, 7.035, 4.665], [10.993, 2.222, 3.437], [2.342, 0.18, 6.379], [0.41, 9.434, 8.013], [7.988, 5.698, 6.293], [8.812, 8.466, 5.124], [1.804, 7.215, 2.045], [7.798, 3.112, 3.618], [10.79, 4.924, 7.459], [4.5, 10.309, 4.882], [9.476, 10.388, 6.764], [7.855, 6.869, 10.922], [3.357, 2.32, 4.333], [5.508, 9.344, 9.063], [0.553, 8.735, 3.878], [10.675, 3.97, 1.654], [6.712, 2.339, 0.091], [9.842, 6.55, 1.013], [8.089, 1.542, 9.452], [5.722, 3.741, 5.43], [2.41, 5.25, 3.733], [8.627, 0.916, 5.129], [2.166, 2.493, 2.067], [5.073, 11.275, 7.391], [7.535, 2.784, 7.114], [1.058, 0.754, 8.548], [1.213, 3.423, 8.66], [4.151, 6.834, 7.587], [5.574, 0.549, 9.9], [9.992, 11.099, 9.538], [10.044, 7.819, 9.315], [6.27, 8.543, 6.527], [6.613, 0.824, 2.262], [7.679, 11.137, 11.281], [5.645, 6.527, 1.23], [9.734, 10.204, 2.917], [4.68, 5.869, 10.098], [11.049, 6.047, 3.655], [1.694, 0.323, 3.752], [0.537, 2.201, 6.315], [3.371, 4.718, 6.376], [8.028, 9.157, 8.484], [3.095, 9.135, 7.066], [10.409, 2.017, 10.852], [7.639, 8.792, 1.565], [2.302, 7.025, 5.749], [5.909, 1.103, 4.866], [8.928, 1.543, 1.732], [3.282, 10.712, 9.303], [0.03, 0.289, 1.543], [5.522, 4.653, 7.931], [4.932, 9.506, 2.251], [10.239, 2.184, 8.251], [11.321, 5.393, 10.052], [8.737, 5.041, 9.235]], "Si": [[6.584, 8.569, 8.145], [2.717, 1.4, 3.157], [0.552, 2.131, 7.954], [5.238, 6.082, 8.605], [4.314, 6.268, 0.263], [0.577, 4.926, 8.602], [6.969, 1.03, 10.511], [2.799, 6.094, 6.977], [4.731, 3.889, 6.723], [9.678, 1.362, 9.556], [4.864, 10.831, 8.915]], "Ta": [[9.766, 5.383, 2.446], [0.423, 10.433, 3.092], [1.491, 6.905, 3.859], [7.028, 2.982, 1.852], [3.186, 8.628, 1.908], [9.888, 9.618, 8.408], [9.03, 10.281, 4.849], [5.434, 10.984, 3.344], [10.675, 2.007, 1.403], [9.616, 6.298, 10.251], [2.031, 10.455, 7.873], [7.215, 2.468, 5.31], [7.447, 6.983, 1.368], [10.48, 1.809, 5.119]]}}, "run_times": ["melt and quench on the learned potential PET-MAD-S 1.6 (with VASP's single points, to correct its pressure), 6 runs (97 to 100 atoms): 4,128 to 7,981 s each on 4 vCPUs (AMD EPYC, Intel Xeon).", "r²SCAN+rVV10 relaxation in VASP, 6 runs (97 to 100 atoms): 592 to 3,566 s each on 16 vCPUs (AMD EPYC, Intel Xeon).", "r²SCAN response to a field in VASP, 4 runs (97 to 100 atoms): 2,108 to 3,222 s each on 16 vCPUs (AMD EPYC).", "r²SCAN response to a field in VASP (again, by damped steps, as the Born charges had missed their sum rule), 3 runs (97 to 100 atoms): 3,183 to 4,576 s each on 16 vCPUs (AMD EPYC).", "r²SCAN+rVV10 force constants in VASP, 4 runs (97 to 100 atoms): 455 to 626 s each on 16 vCPUs (AMD EPYC, Intel Xeon).", "r²SCAN+rVV10 elastic constants in VASP, 6 runs (97 to 100 atoms): 1,067 to 2,169 s each on 16 vCPUs (AMD EPYC, Intel Xeon).", "HSE06 levels in VASP, 4 runs (97 to 100 atoms): 170 to 312 s each on 16 vCPUs (AMD EPYC, Intel Xeon).", "r²SCAN optical spectrum in VASP, 4 runs (97 to 100 atoms): 656 to 1,224 s each on 16 vCPUs (AMD EPYC, Intel Xeon)."]}